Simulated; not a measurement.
{"formula": "CaCO3", "space_group": "Pnma", "property": "relaxed structure and ground state", "method": {"name": "r²SCAN+rVV10", "program": "dft", "in_general": "The crystal is relaxed with density functional theory in a plane-wave PAW code, using r²SCAN+rVV10, with spin. That is r²SCAN, a meta-GGA functional, with the nonlocal rVV10 term for dispersion forces. DFT starts from a learned potential's guess (PET-MAD or PET-OMat) where that lies near the starting structure, and from the starting structure too where the guess goes far. A few collinear magnetic orders are tried wherever a moment survives, and the relaxation keeps the starting symmetry unless such an order lowers it. All this is at 0 K, for perfectly ordered crystals, without zero-point energy, spin–orbit coupling or a Hubbard U."}, "values": {"volume_Å3_per_atom": 11.02, "density_g_per_cm3": 3.02, "formation_energy_eV_per_atom": -2.484, "cohesive_energy_eV_per_atom": 6.18, "band_gap_eV": 4.86, "least_direct_gap_eV": 4.87, "magnetic_order": "none"}, "structure": {"cell": {"a": 5.644, "b": 4.94, "c": 7.907}, "sites": [["Ca", "4c", 0.2399, 0.25, 0.0847], ["C", "4c", 0.0884, 0.25, 0.7372], ["O", "4c", 0.0999, 0.25, 0.5756], ["O", "8d", 0.0899, 0.0251, 0.8195]], "relaxed_in": "r²SCAN+rVV10", "starting_structure": "a measured one from the Crystallography Open Database", "before_relaxation": {"space_group": "Pnma", "cell": {"a": 5.743, "b": 4.962, "c": 7.969}, "sites": [["Ca", "4c", 0.2401, 0.25, 0.085], ["C", "4c", 0.0824, 0.25, 0.7381], ["O", "4c", 0.0945, 0.25, 0.5776], ["O", "8d", 0.0873, 0.025, 0.8199]]}}, "measured": ["Measured at an unlisted temperature: a = 5.743 Å, b = 4.962 Å and c = 7.969 Å (Caspi et al., Acta Crystallographica B, 2005; COD 2100187). The relaxed volume is 2.9% smaller. In the measured cell, the relaxed fractional coordinates put every atom within 0.04 Å of its measured place."], "notes_on_the_results": {"notes": ["Relaxed CaCO₃: space group Pnma, 20 atoms in the primitive cell, 11.02 Å³ per atom, 3.02 g/cm³", "Neighbours: Ca has 9 O at 2.39 to 2.63 Å. C has 3 O (1 at 1.28 and 2 at 1.29 Å). O1 has 1 C at 1.28 Å and 3 Ca (1 at 2.39 and 2 at 2.63 Å). O2 has 1 C at 1.29 Å and 3 Ca (1 at 2.43, 1 at 2.49 and 1 at 2.52 Å). The shortest Ca–C distance is 2.88 Å and Ca–Ca 3.85 Å.", "Formation energy: −2.484 eV per atom, from fcc Ca (space group Fm-3m), graphite (space group P6_3/mmc) and O₂ molecules.", "Magnetism: no moments survive from a start with parallel spins.", "Band gap (r²SCAN+rVV10): 4.86 eV, indirect, from a point near k = (0.4, 0, 0) to Γ. The least direct gap is 4.87 eV, at Γ. Here k is in the reciprocal axes of the conventional cell."]}, "run_times": {"this_calculation": ["r²SCAN+rVV10 single point (20 atoms, 54 k-points, spin-polarised): 30 s on 4 vCPUs (AMD EPYC).", "r²SCAN+rVV10 single point (20 atoms, 180 k-points): 17 s on 16 vCPUs (AMD EPYC).", "r²SCAN+rVV10 relaxation (20 atoms, 54 k-points, 9 steps): 24 s on 16 vCPUs (AMD EPYC).", "r²SCAN+rVV10 single point with band energies (20 atoms, 54 k-points, bands at 72 k-points): 10 s on 16 vCPUs (AMD EPYC).", "r²SCAN+rVV10 single point with band energies (20 atoms, 54 k-points, bands at 11 k-points): 10 s on 4 vCPUs (AMD EPYC).", "Together these used 16 vCPU-minutes."]}}